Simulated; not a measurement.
{"formula": "V5Ru6Pt", "space_group": "Immm", "property": "plasma frequency and Fermi velocity", "method": {"name": "r²SCAN", "program": "The DFT code and BoltzTraP2 26.3.1", "known_error": "In our tests on 28 metals, its plasma frequencies missed the measured ones by 13% in the median and were mostly too high, most of all in the magnets Fe and FeSn, at 1.7 and 2.6 times the measured."}, "notes": ["BoltzTraP2 interpolated the bands from 1513 irreducible k-points. The sums over the Fermi surface are at 300 K, without spin–orbit coupling. The plasma frequency is Drude's, unscreened. All electrons are taken to have one mean free path λ, which isn't calculated. Correlations that make electrons heavier are left out."], "values": {"plasma_frequency_eV": 2.63, "rms_fermi_velocity_1e5_m_per_s": 2.26, "resistivity_times_mean_free_path_1e-16_ohm_m2": 18.8, "lowest_plasma_frequency_eV": 2.19, "highest_plasma_frequency_eV": 3.06, "resistivity_times_mean_free_path_along_best_axis_1e-16_ohm_m2": 14.7, "resistivity_times_mean_free_path_along_worst_axis_1e-16_ohm_m2": 26.6}, "structure": {"cell": {"a": 4.087, "b": 6.54, "c": 12.195}, "sites": [["V", "2a", 0, 0, 0], ["V", "4i", 0, 0, 0.3552], ["V", "4j", 0.5, 0, 0.1828], ["Ru", "4h", 0, 0.2833, 0.5], ["Ru", "8l", 0, 0.227, 0.1703], ["Pt", "2d", 0.5, 0, 0.5]], "relaxed_in": "r²SCAN", "starting_structure": "a calculated one from the Alexandria database"}, "ground_state": {"method": "r²SCAN", "program": "dft", "energy_above_hull_meV_per_atom": 71, "magnetic_order": "none"}, "notes_on_the_results": {"notes": ["The plasma frequency is 3.06 eV along a, 2.57 along c and 2.19 along b, with a root mean square of 2.63. On their own k-mesh, these sums have 0.71 states per eV and atom at the Fermi level.", "The resistivity times λ is 14.7 × 10⁻¹⁶ Ω m² along a, 18.4 along c and 26.6 along b, with a harmonic mean of 18.8."]}, "run_times": {"this_property": ["r²SCAN single point with band energies, 8 runs (12 atoms, 300 k-points): from 13 s (bands at 93 k-points) to 25 s (bands at 756 k-points) on 16 vCPUs, summing to 2.5 min.", "BoltzTraP2, band interpolation and Boltzmann transport, 4 runs (12 atoms): from 5 s (10 bands, 93 irreducible k-points) to 22 s (11 bands, 1,513 irreducible k-points) on 4 vCPUs (AMD EPYC), summing to 41 s.", "Together these used 42 vCPU-minutes."]}}